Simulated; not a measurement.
{"formula": "Hf2Pd2InBi", "space_group": "I-42d", "property": "refractive index and optical absorption", "method": {"name": "r²SCAN by independent particles, moved to HSE06's gap, without excitons, local fields, phonons or spin–orbit coupling", "program": "dft", "known_error": "In our tests on 54 crystals with direct gaps over 1.2 eV, it missed the refractive index measured below the gap by 3% on average, while Abbe numbers were about a quarter too high, and absorption near the edge was often only half the measured."}, "notes": ["If p, d or f levels of Bi form a band edge, spin–orbit coupling mixes them, which can brighten a weak or forbidden transition, though not one that parity forbids.", "The onsets share the error of HSE06's gap. In our tests on nine compounds of Pd, Pt or Ir without moments, none an oxide, fluoride or chloride, HSE06 missed the measured gap by 0.3 eV on average, either way.", "The remaining notes are on the crystal's structure and ground state.", "Without spin–orbit coupling, the gap in r²SCAN of a compound of Pb, Bi or Po can be far wider than the real one, as it is in PbTe and Bi₂Te₃."], "values": {"refractive_index_at_long_wavelengths": 4.48, "electronic_permittivity": 20.1, "refractive_index_at_589_nm": 4.94, "refractive_index_at_589_nm_by_polarisation": {"across c": 4.81, "along c": 5.2}, "birefringence_at_long_wavelengths": 0.038, "birefringence_at_589_nm": 0.39, "abbe_number": null, "onset_of_direct_absorption_at_1_per_μm_eV": 0.97, "onset_above_band_gap_eV": 0.52, "onset_of_direct_absorption_at_10_per_μm_eV": 1.41, "direct_absorption_at_589_nm_per_μm": 48, "efficiency_of_an_ideal_solar_cell_0.5_μm_thick_by_direct_absorption_percent": 9.0}, "structure": {"cell": {"a": 6.383, "c": 12.807}, "sites": [["Hf", "8c", 0, 0, 0.2441], ["Pd", "8d", 0.2478, 0.25, 0.125], ["In", "4a", 0, 0, 0], ["Bi", "4b", 0, 0, 0.5]], "relaxed_in": "r²SCAN", "starting_structure": "a calculated one from the Open Quantum Materials Database"}, "ground_state": {"method": "r²SCAN", "program": "dft", "energy_above_hull_meV_per_atom": 0, "magnetic_order": "none"}, "notes_on_the_results": {"notes": ["Every transition is moved up by 0.07 eV, which makes the least direct gap 0.46 eV, as in HSE06. That is also its band gap.", "The transition across r²SCAN's least direct gap, at Γ, is forbidden or nearly so: its Kane energy 2|p|²/m is under 0.01 eV. The first transition at that point whose mean Kane energy is 1 eV or more lies 1.24 eV higher.", "Direct absorption that is under 1 per μm, but can still matter in a thick piece, begins at the least direct gap of 0.46 eV.", "The polarisations' onsets lie close together: their spread, from where one reaches 1 per μm to where all do, is 0.08 eV.", "Up to 7 eV, the mean ε₂, smoothed by 0.1 eV, has peaks of 25 at 2.4 eV and 10 at 5.5 eV.", "Light of 589 nm lies above the direct gap, so the index there is the real part of a complex one, which we haven't tested and which can change fast with the wavelength. The mean index doesn't rise from 656 nm to 486, where it is 5.20 and 4.18, so it has no Abbe number.", "Sunlight (AM1.5G) offers 66.8 mA/cm² above the band gap of 0.46 eV, of which a film 500 nm thick on a mirror, with no reflection at its front, absorbs 49.3. With only the radiative loss of a perfect absorber with that gap, a film's efficiency would be 9.0%."]}, "run_times": {"this_property": ["HSE06 single point with band energies (12 atoms, 75 k-points, bands at 2 k-points): 46 s on 16 vCPUs (AMD EPYC).", "r²SCAN single point with independent-particle optics (12 atoms, 147 k-points, 206 bands, k·p interpolation between the k-points): 2.5 min on 4 vCPUs (AMD EPYC).", "r²SCAN single point with independent-particle optics (12 atoms, 147 k-points, 1 k-point for the optics, 56 empty bands): 53 s on 4 vCPUs (AMD EPYC).", "Together these used 26 vCPU-minutes."]}}